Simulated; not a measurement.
{"formula": "NiTe", "space_group": "P6_3/mmc", "property": "surface energy and work function", "of": {"face": "(1 0 -1 1)", "termination": "half a plane of Ni, with Te at 1.21 Å beneath it as cut"}, "method": {"name": "r²SCAN on a slab", "program": "dft", "known_error": "In our r²SCAN tests on four faces of Fe and Ni, work functions were 0.25 to 1.0 eV too low, and Fe's mean surface energy matched measurement; other magnets' are untested."}, "notes": ["The slab was started in the crystal's magnetic order, and no other was tried at the face.", "The surface stress is rough: in our test on one face of a metal, it went from 0.8 to 1.9 N/m with the mesh and the thickness.", "The moments are sizes, for each element's outermost atoms, however deep those lie. Each is within a sphere whose radius is about 0.4 of its atom's shortest bond, so a change in that bond at the face changes the value by that alone.", "The cut leaves half of one plane on each side, and a face that ends in a whole plane can have very different values.", "The cut breaks 19.6 Ni–Te (2.67 Å) and 3.9 Ni–Ni (2.66 Å) bonds per nm², for the two new faces together.", "The slab is bare and stoichiometric. A learned potential (PET-OMat) chose its cut and starting positions, from which r²SCAN relaxed it, with its middle held. A reconstruction may have been missed, and no other thickness was tried.", "The values leave out spin–orbit coupling.", "The remaining notes are on the crystal's structure and ground state.", "A real form can lie above another if it is made at high pressure or temperature. DFT can also misrank two forms, as r²SCAN puts rutile above anatase, and hcp Co above bcc."], "caution": "Some of these results are doubtful; see the notes after them.", "structure": {"cell": {"a": 4.007, "c": 5.321}, "sites": [["Ni", "2a", 0, 0, 0], ["Te", "2c", "1/3", "2/3", 0.25]], "relaxed_in": "r²SCAN", "starting_structure": "a calculated one from the Materials Project", "slab": {"atoms": 32, "thickness_A": 11.6, "surface_cell": {"a": 4.01, "b": 12.7, "gamma": 90.0}}}, "values": {"surface_energy_J_per_m2": 0.29, "work_function_eV": 4.71, "tensile_surface_stress_averaged_over_directions_N_per_m": 2.4, "outer_atoms_move_out_from_slab_middle_A": {"Ni": -2.38}, "moment_within_spheres_of_topmost_atoms_μB": {"Ni": 0.03}, "their_moment_within_spheres_in_the_crystal_μB": {"Ni": 0.46}}, "ground_state": {"method": "r²SCAN", "program": "dft", "energy_above_hull_meV_per_atom": 46, "magnetic_order": "antiferromagnetic", "kind_of_order_is_decided_in_this_method": false}, "notes_on_the_results": {"notes": ["Relaxing forms new Ni–Te bonds of 2.56 Å in place of severed ones.", "It moves Ni atoms by up to 2.4 Å, so the values are of a face that has rearranged, and may no longer end as it was cut.", "The atoms of so soft a crystal can stay where the learned potential left them, with forces under the limit, so the outer atoms' moves are unsure.", "The remaining notes are on the crystal's structure and ground state.", "Another structure of this formula, one built by analogy with a form of NiSe, in space group R3m, lies 42 meV per atom below the crystal.", "The magnetic order is undecided, since the lowest states are too close to rank with confidence. DFT often gives a metal weak moments that the real one lacks, so this one's may not be real."]}, "run_times": {"this_property": ["The learned potential PET-OMat, first guess at the structure, which DFT may not use (4 atoms): 10 s on 4 vCPUs (AMD EPYC).", "The learned potential PET-OMat, screening and relaxations of candidate slabs, 3 runs (at most 96 atoms): from 21 s (1 face) to 2.7 min (13 faces) on 16 vCPUs (AMD EPYC), summing to 3.8 min.", "r²SCAN relaxation in a fixed cell, 4 runs (spin-polarised, cell with vacuum): from 26 s (12 atoms, 63 k-points, 4 steps) to 2.0 min (24 atoms, 54 k-points, 5 steps) on 16 vCPUs (AMD EPYC), summing to 4.7 min.", "r²SCAN single point, 6 runs (spin-polarised): from 43 s (12 atoms, 154 k-points, cell with vacuum) to 2.0 min (24 atoms, 112 k-points, cell with vacuum) on 16 vCPUs (AMD EPYC), summing to 8.3 min.", "Together these used 4.5 vCPU-hours.", "These runs were for 3 cuts of its faces together."]}}